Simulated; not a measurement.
{"material": "NiGe on H-terminated diamond(110)", "family": "contacts to diamond", "design": {"semiconductor": "diamond", "face": "(110)", "contact": "NiGe", "termination": "H"}, "name": "NiGe on H-terminated diamond(110)", "semiconductor": "diamond", "semiconductor_face": "(110)", "contact": "NiGe", "contact_structure": "MnP type", "contact_space_group": "Pnma", "spin": "none, so any magnetic order is left out", "terminating_element": "H", "segregated_element": null, "method": "Periodic cells of alternating semiconductor and contact, each with two interfaces and its own orientation of the contact, which takes the strain. The learned potential PET-MAD chose each cell's endings and arrangement. Our DFT code then relaxed all but the semiconductor's middle in r²SCAN (PAW, 480 eV). A barrier joins r²SCAN's Fermi level to the bulk's HSE06 band edges through the electrostatic potential in that middle, with spin–orbit coupling in the valence edge. It and the interface energy are means of the cell's two interfaces. The interface energy is against the bulk semiconductor and the strained contact, whose strain energy is the learned potential's, at the chemical potentials given, which are in the middle of any range that is left free, and against the pure element for any added atoms. That with no reservoir has each cell at the potentials that favour it least, of those that the two crystals allow. A relaxation has settled once its forces are under 0.12 eV/Å and the next step promises under 0.03 eV, or once they are under 0.35 eV/Å and two steps have gained under 0.03 eV.", "check_against_measurements": {"summary": "This method failed its comparison with measurements on such contacts. Against published hole barriers of 38 contacts on bare or terminated diamond, it was 0.62 eV off (root mean square), and 0.31 eV too high on average. The difference between two contacts or terminations was 0.66 eV off, which ties with the 0.67 eV of predicting none. Compounds and interface energies are unchecked. That comparison came before terminated faces were made to keep their order, and a rerun of most of those cases was no better. The calculated gap is 5.30 eV, against a measured 5.47 (as quoted by Baumann and Nemanich, Journal of Applied Physics 83, 2072, 1998). So these values are this method's, and aren't known to be a real contact's.", "properties": {}}, "notes": ["every interface is clean and at 0 K; the search lets the outer 3 to 4 Å of each crystal mix, which for a reactive metal can take up most or all of the contact, as that may be only 11 Å thick", "the search is short and can miss the lowest arrangement, and the barriers have no image lowering or band bending", "the k-mesh is shifted to leave out the zone's centre, so states at a band's very edge aren't sampled; a negative barrier means that the Fermi level lies in the band, and its size is rough", "VASP supplied the band edges' small steps from the k-mesh to the true extrema, and the spin–orbit shift", "each face has one terminating atom for each of its outer atoms, and the search favoured arrangements that keep that layer on it under the contact"], "caution": "Some of these results are doubtful; see the notes after them.", "electron_barrier_eV": 4.92, "hole_barrier_eV": 0.38, "hse06_band_gap_eV": 5.3, "interface_energy_J_per_m2": 0.53, "interface_energy_with_no_reservoir_J_per_m2": 0.55, "values_are": "means over the cells", "cells_without_a_result": 0, "barrier_standard_error_eV": 0.07, "barrier_standard_error_is": "from the 0.14 eV by which such a contact's cells usually scatter", "chemical_potentials_against_the_elements_eV": {"C": 0.0, "Ni": -0.26, "Ge": -0.26}, "cells": [{"contact_face": "(011)", "contact_strains_percent": [5.5, -5.2], "area_angstrom2": 35.9, "formula": "C120H16Ge16Ni16", "electron_barrier_eV": 4.85, "hole_barrier_eV": 0.44, "interface_energy_J_per_m2": 0.46, "rough_electron_barriers_at_the_semiconductors_upper_and_lower_faces_from_the_field_in_its_middle_eV": [4.79, 4.92], "k_mesh": [6, 4, 1], "largest_force_eV_per_angstrom": 0.218, "relaxation_settled": true, "thickest_mixed_layer_angstrom": 0.0, "contact_atoms": 32, "contact_atoms_over_3.6_angstrom_from_the_semiconductors": 32, "structure_from_the_learned_potential": {"lattice_angstrom": [[5.035, 0.0, 0.0], [0.0, 7.121, 0.0], [-0.222, 3.542, 35.501]], "species": ["Ge", "Ge", "Ge", "Ge", "Ni", "Ni", "Ni", "Ni", "Ge", "Ge", "H", "H", "H", "H", "H", "H", "H", "H", "C", "C", "C", "C", "C", "C", "C", "C", "C", "C", "C", "C", "C", "C", "C", "C", "C", "C", "C", "C", "C", "C", "C", "C", "C", "C", "C", "C", "C", "C", "C", "C", "C", "C", "C", "C", "C", "C", "C", "C", "C", "C", "C", "C", "C", "C", "C", "C", "C", "C", "C", "C", "C", "C", "C", "C", "C", "C", "C", "C", "C", "C", "C", "C", "C", "C", "C", "C", "C", "C", "C", "C", "C", "C", "C", "C", "C", "C", "C", "C", "C", "C", "C", "C", "C", "C", "C", "C", "C", "C", "C", "C", "C", "C", "C", "C", "C", "C", "C", "C", "C", "C", "C", "C", "C", "C", "C", "C", "C", "C", "C", "C", "C", "C", "C", "C", "C", "C", "C", "C", "H", "H", "H", "H", "H", "H", "H", "H", "Ge", "Ge", "Ni", "Ni", "Ni", "Ni", "Ge", "Ge", "Ge", "Ge", "Ni", "Ni", "Ni", "Ni", "Ge", "Ge", "Ge", "Ge", "Ni", "Ni", "Ni", "Ni"], "cartesian_positions_angstrom": [[1.134, 6.486, -14.668], [1.504, 2.927, -14.67], [4.079, 1.096, -13.542], [3.596, 4.659, -13.543], [0.108, 3.114, -12.736], [2.529, 6.678, -12.734], [5.101, 6.193, -12.587], [2.573, 2.632, -12.591], [0.992, 1.1, -11.769], [1.645, 4.66, -11.776], [0.008, 6.549, -9.068], [3.777, 5.023, -9.073], [1.258, 5.02, -9.067], [3.791, 1.47, -9.065], [-0.005, 2.986, -9.074], [2.514, 2.989, -9.067], [2.522, 6.544, -9.065], [1.263, 1.465, -9.063], [0.0, 0.018, -8.149], [3.783, 4.432, -8.153], [2.521, 0.021, -8.149], [3.78, 0.873, -8.149], [1.261, 4.429, -8.146], [0.003, 3.577, -8.154], [1.26, 0.869, -8.145], [2.523, 3.579, -8.147], [2.52, 6.229, -6.923], [3.78, 1.783, -6.921], [1.261, 5.344, -6.92], [5.035, 6.226, -6.922], [5.039, 2.666, -6.924], [2.522, 2.665, -6.92], [1.263, 1.783, -6.921], [3.776, 5.343, -6.923], [5.036, 3.558, -5.662], [2.522, 3.559, -5.662], [2.52, 0.001, -5.663], [3.778, 0.89, -5.661], [1.26, 0.892, -5.663], [0.001, -0.002, -5.662], [1.261, 4.449, -5.663], [3.78, 4.453, -5.662], [1.259, 1.778, -4.401], [5.035, 2.668, -4.404], [2.518, 2.67, -4.403], [0.002, 6.228, -4.404], [3.776, 5.341, -4.403], [2.518, 6.231, -4.406], [3.777, 1.78, -4.404], [1.261, 5.339, -4.406], [0.0, 0.0, -3.147], [3.777, 4.451, -3.147], [0.0, 3.561, -3.147], [3.777, 0.89, -3.147], [2.518, 0.0, -3.147], [1.259, 4.451, -3.147], [2.518, 3.561, -3.147], [1.259, 0.89, -3.147], [1.259, 1.78, -1.888], [0.0, 6.231, -1.888], [1.259, 5.341, -1.888], [0.0, 2.67, -1.888], [3.777, 1.78, -1.888], [2.518, 6.231, -1.888], [3.777, 5.341, -1.888], [2.518, 2.67, -1.888], [2.518, 3.561, -0.629], [1.259, 0.89, -0.629], [2.518, 0.0, -0.629], [1.259, 4.451, -0.629], [0.0, 3.561, -0.629], [3.777, 0.89, -0.629], [0.0, 0.0, -0.629], [3.777, 4.451, -0.629], [3.777, 5.341, 0.629], [2.518, 2.67, 0.629], [3.777, 1.78, 0.629], [2.518, 6.231, 0.629], [1.259, 5.341, 0.629], [0.0, 2.67, 0.629], [1.259, 1.78, 0.629], [0.0, 6.231, 0.629], [0.0, 0.0, 1.888], [3.777, 4.451, 1.888], [0.0, 3.561, 1.888], [3.777, 0.89, 1.888], [2.518, 0.0, 1.888], [1.259, 4.451, 1.888], [2.518, 3.561, 1.888], [1.259, 0.89, 1.888], [1.259, 1.78, 3.147], [0.0, 6.231, 3.147], [1.259, 5.341, 3.147], [0.0, 2.67, 3.147], [3.777, 1.78, 3.147], [2.518, 6.231, 3.147], [3.777, 5.341, 3.147], [2.518, 2.67, 3.147], [3.774, 0.891, 4.406], [1.258, 0.89, 4.406], [5.037, 3.56, 4.407], [1.26, 4.451, 4.405], [2.519, 3.559, 4.406], [3.777, 4.451, 4.406], [5.033, -0.001, 4.406], [2.517, -0.002, 4.407], [1.257, 5.339, 5.667], [3.777, 1.78, 5.666], [1.259, 1.78, 5.666], [3.778, 5.34, 5.665], [5.036, 2.67, 5.666], [2.518, 2.669, 5.664], [5.036, 6.23, 5.663], [2.517, 6.227, 5.664], [5.033, 3.559, 6.925], [2.517, 3.557, 6.924], [1.258, 4.447, 6.924], [3.778, 0.888, 6.923], [3.774, 4.449, 6.923], [5.035, -0.005, 6.923], [1.259, 0.888, 6.923], [2.519, 7.117, 6.924], [3.777, 1.781, 8.182], [5.035, 6.226, 8.182], [1.259, 1.778, 8.184], [3.778, 5.34, 8.183], [2.517, 2.664, 8.182], [1.258, 5.34, 8.183], [2.518, 6.224, 8.183], [5.037, 2.665, 8.183], [5.036, 0.016, 9.411], [2.518, 3.577, 9.409], [3.776, 0.869, 9.41], [2.517, 0.016, 9.411], [1.259, 0.871, 9.416], [3.776, 4.43, 9.412], [5.035, 3.576, 9.412], [1.259, 4.43, 9.413], [5.03, 6.539, 10.327], [2.522, 2.979, 10.325], [2.516, 6.544, 10.329], [3.776, 1.46, 10.33], [1.256, 1.462, 10.335], [5.038, 2.977, 10.327], [3.777, 5.022, 10.332], [1.265, 5.018, 10.335], [3.288, 2.939, 13.005], [3.946, 6.5, 13.007], [2.364, 4.969, 13.831], [4.87, 1.407, 13.834], [4.827, 4.48, 13.973], [2.407, 0.919, 13.973], [1.346, 2.942, 14.779], [0.852, 6.5, 14.78], [3.434, 4.669, 15.905], [3.796, 1.107, 15.907], [2.313, 6.615, 16.736], [4.918, 3.054, 16.734], [2.379, 2.732, 16.978], [4.852, 6.291, 16.98], [1.302, 4.685, 17.856], [0.892, 1.124, 17.856], [3.409, 6.453, 18.882], [3.821, 2.892, 18.881], [2.334, 1.288, 19.76], [4.896, 4.847, 19.762], [2.398, 4.521, 20.0], [4.832, 0.959, 20.0]]}, "structure_relaxed_in_r2scan": {"lattice_angstrom": [[5.035, 0.0, 0.0], [0.0, 7.121, 0.0], [-0.221, 3.519, 35.58]], "species": ["Ge", "Ge", "Ge", "Ge", "Ni", "Ni", "Ni", "Ni", "Ge", "Ge", "H", "H", "H", "H", "H", "H", "H", "H", "C", "C", "C", "C", "C", "C", "C", "C", "C", "C", "C", "C", "C", "C", "C", "C", "C", "C", "C", "C", "C", "C", "C", "C", "C", "C", "C", "C", "C", "C", "C", "C", "C", "C", "C", "C", "C", "C", "C", "C", "C", "C", "C", "C", "C", "C", "C", "C", "C", "C", "C", "C", "C", "C", "C", "C", "C", "C", "C", "C", "C", "C", "C", "C", "C", "C", "C", "C", "C", "C", "C", "C", "C", "C", "C", "C", "C", "C", "C", "C", "C", "C", "C", "C", "C", "C", "C", "C", "C", "C", "C", "C", "C", "C", "C", "C", "C", "C", "C", "C", "C", "C", "C", "C", "C", "C", "C", "C", "C", "C", "C", "C", "C", "C", "C", "C", "C", "C", "C", "C", "H", "H", "H", "H", "H", "H", "H", "H", "Ge", "Ge", "Ni", "Ni", "Ni", "Ni", "Ge", "Ge", "Ge", "Ge", "Ni", "Ni", "Ni", "Ni", "Ge", "Ge", "Ge", "Ge", "Ni", "Ni", "Ni", "Ni"], "cartesian_positions_angstrom": [[1.141, 6.498, -14.727], [1.5, 2.938, -14.728], [4.098, 1.106, -13.589], [3.578, 4.667, -13.589], [0.107, 3.135, -12.792], [2.534, 6.695, -12.793], [5.114, 6.18, -12.666], [2.564, 2.621, -12.667], [0.994, 1.089, -11.795], [1.649, 4.649, -11.79], [-0.001, 6.558, -9.076], [3.773, 5.022, -9.068], [1.26, 5.024, -9.061], [3.781, 1.469, -9.074], [0.002, 2.984, -9.077], [2.515, 2.981, -9.073], [2.513, 6.55, -9.069], [1.252, 1.46, -9.071], [-0.0, 0.02, -8.153], [3.775, 4.428, -8.152], [2.517, 0.022, -8.152], [3.778, 0.875, -8.157], [1.259, 4.427, -8.146], [-0.001, 3.576, -8.159], [1.257, 0.871, -8.15], [2.517, 3.576, -8.158], [2.517, 6.228, -6.924], [3.776, 1.784, -6.926], [1.26, 5.343, -6.925], [5.035, 6.228, -6.925], [5.035, 2.668, -6.926], [2.519, 2.67, -6.925], [1.259, 1.785, -6.926], [3.775, 5.342, -6.927], [5.035, 3.56, -5.666], [2.518, 3.56, -5.662], [2.516, 0.001, -5.665], [3.776, 0.894, -5.666], [1.257, 0.894, -5.664], [-0.001, -0.0, -5.664], [1.259, 4.453, -5.664], [3.776, 4.453, -5.666], [1.259, 1.781, -4.405], [5.035, 2.67, -4.405], [2.518, 2.668, -4.405], [-0.001, 6.231, -4.404], [3.775, 5.342, -4.406], [2.517, 6.233, -4.405], [3.776, 1.78, -4.404], [1.259, 5.342, -4.404], [0.0, 0.0, -3.147], [3.777, 4.451, -3.147], [0.0, 3.561, -3.147], [3.777, 0.89, -3.147], [2.518, 0.0, -3.147], [1.259, 4.451, -3.147], [2.518, 3.561, -3.147], [1.259, 0.89, -3.147], [1.259, 1.78, -1.888], [0.0, 6.231, -1.888], [1.259, 5.341, -1.888], [0.0, 2.67, -1.888], [3.777, 1.78, -1.888], [2.518, 6.231, -1.888], [3.777, 5.341, -1.888], [2.518, 2.67, -1.888], [2.518, 3.561, -0.629], [1.259, 0.89, -0.629], [2.518, 0.0, -0.629], [1.259, 4.451, -0.629], [0.0, 3.561, -0.629], [3.777, 0.89, -0.629], [0.0, 0.0, -0.629], [3.777, 4.451, -0.629], [3.777, 5.341, 0.629], [2.518, 2.67, 0.629], [3.777, 1.78, 0.629], [2.518, 6.231, 0.629], [1.259, 5.341, 0.629], [0.0, 2.67, 0.629], [1.259, 1.78, 0.629], [0.0, 6.231, 0.629], [0.0, 0.0, 1.888], [3.777, 4.451, 1.888], [0.0, 3.561, 1.888], [3.777, 0.89, 1.888], [2.518, 0.0, 1.888], [1.259, 4.451, 1.888], [2.518, 3.561, 1.888], [1.259, 0.89, 1.888], [1.259, 1.78, 3.147], [0.0, 6.231, 3.147], [1.259, 5.341, 3.147], [0.0, 2.67, 3.147], [3.777, 1.78, 3.147], [2.518, 6.231, 3.147], [3.777, 5.341, 3.147], [2.518, 2.67, 3.147], [3.774, 0.892, 4.405], [1.256, 0.891, 4.406], [5.038, 3.56, 4.408], [1.261, 4.451, 4.407], [2.52, 3.561, 4.405], [3.779, 4.452, 4.406], [5.032, 0.001, 4.406], [2.515, 0.0, 4.407], [1.258, 5.339, 5.666], [3.776, 1.778, 5.666], [1.257, 1.778, 5.667], [3.776, 5.338, 5.668], [5.034, 2.669, 5.666], [2.517, 2.67, 5.664], [5.035, 6.229, 5.664], [2.517, 6.229, 5.666], [5.033, 3.561, 6.924], [2.514, 3.559, 6.925], [1.256, 4.452, 6.927], [3.779, 0.891, 6.926], [3.772, 4.451, 6.927], [5.037, -0.002, 6.924], [1.261, 0.891, 6.927], [2.52, 7.12, 6.924], [3.776, 1.785, 8.186], [5.035, 6.232, 8.187], [1.257, 1.783, 8.188], [3.776, 5.345, 8.185], [2.516, 2.668, 8.186], [1.258, 5.345, 8.187], [2.516, 6.231, 8.187], [5.036, 2.671, 8.186], [5.033, 0.018, 9.417], [2.518, 3.579, 9.413], [3.775, 0.869, 9.413], [2.517, 0.015, 9.42], [1.258, 0.869, 9.416], [3.776, 4.432, 9.413], [5.035, 3.58, 9.418], [1.26, 4.431, 9.416], [5.03, 6.548, 10.336], [2.52, 2.987, 10.332], [2.519, 6.542, 10.337], [3.775, 1.464, 10.329], [1.26, 1.463, 10.332], [5.037, 2.987, 10.335], [3.774, 5.026, 10.331], [1.261, 5.022, 10.335], [3.293, 2.952, 13.036], [3.943, 6.513, 13.032], [2.375, 4.984, 13.912], [4.861, 1.422, 13.913], [4.831, 4.467, 14.039], [2.404, 0.906, 14.039], [1.363, 2.936, 14.83], [0.836, 6.496, 14.83], [3.439, 4.666, 15.971], [3.796, 1.104, 15.971], [2.318, 6.613, 16.78], [4.916, 3.053, 16.779], [2.38, 2.713, 17.052], [4.855, 6.274, 17.053], [1.326, 4.674, 17.88], [0.873, 1.114, 17.88], [3.387, 6.448, 18.939], [3.847, 2.888, 18.938], [2.338, 1.291, 19.769], [4.896, 4.851, 19.77], [2.398, 4.507, 20.037], [4.837, 0.946, 20.036]]}}, {"contact_face": "(001)", "contact_strains_percent": [3.2, -5.2], "area_angstrom2": 35.9, "formula": "C112H16Ge24Ni24", "electron_barrier_eV": 4.93, "hole_barrier_eV": 0.36, "interface_energy_J_per_m2": 0.61, "rough_electron_barriers_at_the_semiconductors_upper_and_lower_faces_from_the_field_in_its_middle_eV": [4.81, 5.05], "k_mesh": [6, 6, 1], "largest_force_eV_per_angstrom": 0.235, "relaxation_settled": true, "thickest_mixed_layer_angstrom": 0.0, "contact_atoms": 48, "contact_atoms_over_3.6_angstrom_from_the_semiconductors": 48, "structure_from_the_learned_potential": {"lattice_angstrom": [[5.035, 3.561, 0.0], [-5.035, 3.561, 0.0], [0.582, 2.978, 39.979]], "species": ["Ge", "Ge", "Ge", "Ge", "Ni", "Ni", "Ni", "Ni", "Ge", "Ge", "H", "H", "H", "H", "H", "H", "H", "H", "C", "C", "C", "C", "C", "C", "C", "C", "C", "C", "C", "C", "C", "C", "C", "C", "C", "C", "C", "C", "C", "C", "C", "C", "C", "C", "C", "C", "C", "C", "C", "C", "C", "C", "C", "C", "C", "C", "C", "C", "C", "C", "C", "C", "C", "C", "C", "C", "C", "C", "C", "C", "C", "C", "C", "C", "C", "C", "C", "C", "C", "C", "C", "C", "C", "C", "C", "C", "C", "C", "C", "C", "C", "C", "C", "C", "C", "C", "C", "C", "C", "C", "C", "C", "C", "C", "C", "C", "C", "C", "C", "C", "C", "C", "C", "C", "C", "C", "C", "C", "C", "C", "C", "C", "C", "C", "C", "C", "C", "C", "C", "C", "H", "H", "H", "H", "H", "H", "H", "H", "Ge", "Ge", "Ni", "Ni", "Ni", "Ni", "Ge", "Ge", "Ge", "Ge", "Ni", "Ni", "Ni", "Ni", "Ge", "Ge", "Ge", "Ge", "Ni", "Ni", "Ni", "Ni", "Ge", "Ge", "Ge", "Ge", "Ni", "Ni", "Ni", "Ni", "Ge", "Ge", "Ge", "Ge", "Ni", "Ni", "Ni", "Ni"], "cartesian_positions_angstrom": [[-0.375, 4.092, -13.341], [-0.375, 0.531, -13.341], [2.565, 2.312, -12.193], [-2.478, 2.312, -12.16], [1.129, 0.549, -11.539], [1.129, 4.076, -11.538], [-1.351, 4.11, -11.147], [3.685, 4.076, -11.147], [0.045, 5.874, -10.531], [-0.014, 2.313, -10.524], [1.258, 1.202, -7.814], [2.519, 3.249, -7.814], [1.26, 4.76, -7.809], [-0.003, 3.258, -7.803], [-2.509, 3.251, -7.812], [-1.259, 1.198, -7.814], [-1.261, 4.763, -7.81], [-0.003, 6.816, -7.809], [1.258, 1.797, -6.897], [-0.001, 2.652, -6.892], [1.26, 5.361, -6.894], [2.517, 2.651, -6.897], [-2.514, 2.652, -6.896], [-1.257, 1.795, -6.898], [0.0, 6.214, -6.895], [-1.26, 5.359, -6.894], [-0.0, 0.003, -5.664], [-3.777, 4.448, -5.665], [1.262, 4.448, -5.666], [-2.519, 3.564, -5.666], [2.52, 3.564, -5.668], [0.003, 3.566, -5.663], [-1.259, 4.446, -5.666], [3.778, 4.449, -5.665], [-0.0, 6.232, -4.404], [1.261, 1.781, -4.404], [1.26, 5.341, -4.404], [-2.518, 2.672, -4.404], [2.52, 2.672, -4.406], [0.002, 2.671, -4.404], [-1.258, 1.782, -4.404], [-1.258, 5.34, -4.404], [-2.518, 3.561, -3.147], [1.259, 4.451, -3.147], [0.0, 0.0, -3.147], [-1.259, 4.451, -3.147], [0.0, 3.561, -3.147], [-1.259, 0.89, -3.147], [2.518, 3.561, -3.147], [1.259, 0.89, -3.147], [-1.259, 5.341, -1.888], [-2.518, 2.67, -1.888], [1.259, 1.78, -1.888], [0.0, 6.231, -1.888], [1.259, 5.341, -1.888], [0.0, 2.67, -1.888], [-1.259, 1.78, -1.888], [2.518, 2.67, -1.888], [0.0, 0.0, -0.629], [-1.259, 4.451, -0.629], [2.518, 3.561, -0.629], [1.259, 0.89, -0.629], [-2.518, 3.561, -0.629], [1.259, 4.451, -0.629], [0.0, 3.561, -0.629], [-1.259, 0.89, -0.629], [1.259, 1.78, 0.629], [0.0, 6.231, 0.629], [-1.259, 1.78, 0.629], [2.518, 2.67, 0.629], [-1.259, 5.341, 0.629], [-2.518, 2.67, 0.629], [1.259, 5.341, 0.629], [0.0, 2.67, 0.629], [2.518, 3.561, 1.888], [1.259, 0.89, 1.888], [0.0, 3.561, 1.888], [-1.259, 0.89, 1.888], [0.0, 0.0, 1.888], [-1.259, 4.451, 1.888], [-2.518, 3.561, 1.888], [1.259, 4.451, 1.888], [-1.259, 1.78, 3.147], [2.518, 2.67, 3.147], [1.259, 5.341, 3.147], [0.0, 2.67, 3.147], [1.259, 1.78, 3.147], [0.0, 6.231, 3.147], [-1.259, 5.341, 3.147], [-2.518, 2.67, 3.147], [2.519, 3.561, 4.403], [-3.778, 4.449, 4.402], [-2.518, 3.562, 4.403], [-1.258, 4.447, 4.401], [-0.002, -0.0, 4.405], [0.003, 3.561, 4.403], [3.776, 4.451, 4.403], [1.262, 4.45, 4.402], [1.261, 1.781, 5.659], [-1.258, 1.779, 5.663], [-2.516, 2.668, 5.659], [0.001, 6.227, 5.662], [2.519, 2.67, 5.661], [-1.259, 5.339, 5.657], [0.001, 2.668, 5.66], [1.261, 5.339, 5.662], [-2.517, 3.56, 6.916], [1.261, 0.889, 6.917], [-1.257, 0.886, 6.92], [2.517, 3.562, 6.92], [-5.032, 3.558, 6.921], [0.0, 3.556, 6.921], [1.257, 4.449, 6.92], [-1.258, 4.449, 6.917], [-2.516, 2.665, 8.175], [2.52, 2.664, 8.174], [1.262, 1.782, 8.177], [-0.0, 6.224, 8.178], [1.26, 5.344, 8.178], [-1.257, 1.784, 8.175], [-1.258, 5.341, 8.177], [0.003, 2.663, 8.179], [2.52, 3.58, 9.398], [-2.514, 3.58, 9.401], [1.26, 4.431, 9.406], [-3.773, 4.432, 9.406], [-1.256, 4.431, 9.406], [0.003, 0.019, 9.402], [3.778, 4.427, 9.397], [0.002, 3.576, 9.406], [2.52, 2.978, 10.312], [-2.515, 2.977, 10.314], [1.264, 5.021, 10.326], [1.267, 1.464, 10.325], [-1.25, 5.026, 10.322], [-1.256, 1.459, 10.315], [-0.003, 6.547, 10.32], [-0.0, 2.985, 10.325], [2.74, 3.525, 13.012], [-2.308, 3.525, 13.012], [-0.926, 1.75, 13.62], [-0.926, 5.303, 13.62], [1.632, 1.748, 14.033], [1.632, 5.302, 14.033], [0.196, 7.086, 14.646], [0.194, 3.525, 14.653], [-1.89, 5.302, 15.818], [-1.89, 1.742, 15.818], [-3.341, 3.522, 16.486], [1.696, 3.522, 16.487], [4.233, 3.522, 16.961], [-0.803, 3.522, 16.962], [0.646, 1.741, 17.712], [0.646, 5.302, 17.712], [-2.335, 3.518, 18.742], [2.702, 3.518, 18.741], [-0.88, 5.296, 19.491], [-0.88, 1.736, 19.49], [1.639, 1.738, 19.961], [1.638, 5.299, 19.96], [0.183, 7.077, 20.708], [0.183, 3.516, 20.708], [-1.87, 5.294, 21.742], [-1.871, 1.733, 21.742], [-3.326, 3.512, 22.491], [1.71, 3.513, 22.491], [4.229, 3.515, 22.959], [-0.806, 3.512, 22.959], [0.646, 1.732, 23.71], [0.641, 5.292, 23.71], [-2.332, 3.511, 24.739], [2.704, 3.509, 24.739], [-0.885, 5.29, 25.5], [-0.882, 1.729, 25.491], [1.654, 1.73, 25.963], [1.649, 5.291, 25.956]]}, "structure_relaxed_in_r2scan": {"lattice_angstrom": [[5.035, 3.561, 0.0], [-5.035, 3.561, 0.0], [0.587, 2.985, 39.901]], "species": ["Ge", "Ge", "Ge", "Ge", "Ni", "Ni", "Ni", "Ni", "Ge", "Ge", "H", "H", "H", "H", "H", "H", "H", "H", "C", "C", "C", "C", "C", "C", "C", "C", "C", "C", "C", "C", "C", "C", "C", "C", "C", "C", "C", "C", "C", "C", "C", "C", "C", "C", "C", "C", "C", "C", "C", "C", "C", "C", "C", "C", "C", "C", "C", "C", "C", "C", "C", "C", "C", "C", "C", "C", "C", "C", "C", "C", "C", "C", "C", "C", "C", "C", "C", "C", "C", "C", "C", "C", "C", "C", "C", "C", "C", "C", "C", "C", "C", "C", "C", "C", "C", "C", "C", "C", "C", "C", "C", "C", "C", "C", "C", "C", "C", "C", "C", "C", "C", "C", "C", "C", "C", "C", "C", "C", "C", "C", "C", "C", "C", "C", "C", "C", "C", "C", "C", "C", "H", "H", "H", "H", "H", "H", "H", "H", "Ge", "Ge", "Ni", "Ni", "Ni", "Ni", "Ge", "Ge", "Ge", "Ge", "Ni", "Ni", "Ni", "Ni", "Ge", "Ge", "Ge", "Ge", "Ni", "Ni", "Ni", "Ni", "Ge", "Ge", "Ge", "Ge", "Ni", "Ni", "Ni", "Ni", "Ge", "Ge", "Ge", "Ge", "Ni", "Ni", "Ni", "Ni"], "cartesian_positions_angstrom": [[-0.45, 4.091, -13.397], [-0.45, 0.531, -13.397], [2.592, 2.311, -12.2], [-2.444, 2.311, -12.193], [1.11, 0.533, -11.711], [1.11, 4.089, -11.712], [-1.344, 4.095, -11.197], [3.692, 4.088, -11.197], [0.122, 5.871, -10.55], [0.111, 2.311, -10.551], [1.26, 1.205, -7.806], [2.525, 3.244, -7.811], [1.26, 4.764, -7.802], [0.006, 3.244, -7.804], [-2.512, 3.249, -7.808], [-1.25, 1.205, -7.807], [-1.255, 4.769, -7.813], [0.004, 6.806, -7.804], [1.264, 1.796, -6.887], [0.007, 2.652, -6.886], [1.265, 5.36, -6.886], [2.522, 2.654, -6.891], [-2.513, 2.656, -6.89], [-1.252, 1.8, -6.89], [0.005, 6.212, -6.887], [-1.254, 5.358, -6.892], [0.002, 0.005, -5.66], [-3.773, 4.444, -5.656], [1.262, 4.444, -5.659], [-2.514, 3.566, -5.657], [2.522, 3.566, -5.658], [0.003, 3.566, -5.66], [-1.256, 4.446, -5.661], [3.78, 4.446, -5.66], [0.0, 6.232, -4.401], [1.258, 1.78, -4.4], [1.258, 5.34, -4.401], [-2.519, 2.667, -4.401], [2.518, 2.669, -4.402], [-0.001, 2.67, -4.403], [-1.259, 1.779, -4.401], [-1.258, 5.34, -4.403], [-2.518, 3.561, -3.147], [1.259, 4.451, -3.147], [0.0, 0.0, -3.147], [-1.259, 4.451, -3.147], [0.0, 3.561, -3.147], [-1.259, 0.89, -3.147], [2.518, 3.561, -3.147], [1.259, 0.89, -3.147], [-1.259, 5.341, -1.888], [-2.518, 2.67, -1.888], [1.259, 1.78, -1.888], [0.0, 6.231, -1.888], [1.259, 5.341, -1.888], [0.0, 2.67, -1.888], [-1.259, 1.78, -1.888], [2.518, 2.67, -1.888], [0.0, 0.0, -0.629], [-1.259, 4.451, -0.629], [2.518, 3.561, -0.629], [1.259, 0.89, -0.629], [-2.518, 3.561, -0.629], [1.259, 4.451, -0.629], [0.0, 3.561, -0.629], [-1.259, 0.89, -0.629], [1.259, 1.78, 0.629], [0.0, 6.231, 0.629], [-1.259, 1.78, 0.629], [2.518, 2.67, 0.629], [-1.259, 5.341, 0.629], [-2.518, 2.67, 0.629], [1.259, 5.341, 0.629], [0.0, 2.67, 0.629], [2.518, 3.561, 1.888], [1.259, 0.89, 1.888], [0.0, 3.561, 1.888], [-1.259, 0.89, 1.888], [0.0, 0.0, 1.888], [-1.259, 4.451, 1.888], [-2.518, 3.561, 1.888], [1.259, 4.451, 1.888], [-1.259, 1.78, 3.147], [2.518, 2.67, 3.147], [1.259, 5.341, 3.147], [0.0, 2.67, 3.147], [1.259, 1.78, 3.147], [0.0, 6.231, 3.147], [-1.259, 5.341, 3.147], [-2.518, 2.67, 3.147], [2.516, 3.563, 4.401], [-3.777, 4.451, 4.404], [-2.518, 3.562, 4.402], [-1.259, 4.451, 4.404], [-0.002, 0.002, 4.401], [0.001, 3.563, 4.401], [3.775, 4.453, 4.405], [1.26, 4.453, 4.405], [1.257, 1.78, 5.664], [-1.257, 1.784, 5.663], [-2.518, 2.673, 5.664], [-0.0, 6.236, 5.663], [2.516, 2.672, 5.662], [-1.259, 5.343, 5.663], [0.0, 2.675, 5.662], [1.257, 5.345, 5.662], [-2.518, 3.564, 6.924], [1.259, 0.894, 6.926], [-1.26, 0.895, 6.923], [2.518, 3.564, 6.922], [-5.037, 3.563, 6.925], [0.0, 3.564, 6.924], [1.26, 4.456, 6.922], [-1.26, 4.455, 6.924], [-2.518, 2.669, 8.181], [2.519, 2.67, 8.179], [1.261, 1.789, 8.185], [-0.001, 6.232, 8.189], [1.259, 5.35, 8.182], [-1.26, 1.788, 8.183], [-1.258, 5.348, 8.184], [0.0, 2.671, 8.188], [2.517, 3.584, 9.405], [-2.521, 3.581, 9.408], [1.256, 4.437, 9.411], [-3.779, 4.436, 9.414], [-1.262, 4.436, 9.413], [-0.001, 0.022, 9.418], [3.776, 4.436, 9.412], [-0.002, 3.584, 9.417], [2.521, 2.987, 10.32], [-2.52, 2.978, 10.32], [1.266, 5.025, 10.331], [1.268, 1.468, 10.332], [-1.258, 5.035, 10.327], [-1.254, 1.471, 10.328], [-0.005, 6.555, 10.337], [-0.001, 3.0, 10.339], [2.65, 3.515, 13.073], [-2.386, 3.516, 13.073], [-0.927, 1.736, 13.719], [-0.927, 5.295, 13.719], [1.655, 1.735, 14.232], [1.655, 5.296, 14.232], [0.173, 7.076, 14.719], [0.173, 3.516, 14.72], [-1.821, 5.297, 15.919], [-1.821, 1.736, 15.918], [-3.335, 3.517, 16.51], [1.701, 3.517, 16.511], [4.229, 3.517, 17.129], [-0.807, 3.516, 17.129], [0.705, 1.736, 17.754], [0.704, 5.297, 17.754], [-2.39, 3.517, 18.817], [2.645, 3.517, 18.817], [-0.876, 5.297, 19.446], [-0.876, 1.736, 19.445], [1.642, 1.736, 20.07], [1.642, 5.297, 20.07], [0.121, 7.078, 20.671], [0.121, 3.517, 20.671], [-1.804, 5.297, 21.752], [-1.805, 1.736, 21.752], [-3.326, 3.516, 22.352], [1.71, 3.516, 22.352], [4.228, 3.516, 22.977], [-0.808, 3.516, 22.977], [0.707, 1.736, 23.606], [0.707, 5.296, 23.606], [-2.388, 3.517, 24.669], [2.648, 3.516, 24.669], [-0.876, 5.296, 25.293], [-0.877, 1.736, 25.293], [1.652, 1.736, 25.913], [1.651, 5.296, 25.91]]}}, {"contact_face": "(001)", "contact_strains_percent": [3.2, -5.2], "area_angstrom2": 53.8, "formula": "C156H24Ge36Ni36", "electron_barrier_eV": 4.97, "hole_barrier_eV": 0.33, "interface_energy_J_per_m2": 0.6, "rough_electron_barriers_at_the_semiconductors_upper_and_lower_faces_from_the_field_in_its_middle_eV": [4.89, 5.04], "k_mesh": [4, 4, 1], "largest_force_eV_per_angstrom": 0.231, "relaxation_settled": true, "thickest_mixed_layer_angstrom": 0.0, "contact_atoms": 72, "contact_atoms_over_3.6_angstrom_from_the_semiconductors": 71, "structure_from_the_learned_potential": {"lattice_angstrom": [[5.035, 3.561, 0.0], [-5.035, 7.121, 0.0], [-2.557, 0.977, 38.761]], "species": ["Ge", "Ge", "Ge", "Ge", "Ge", "Ge", "Ni", "Ni", "Ni", "Ni", "Ni", "Ni", "Ge", "Ge", "Ge", "H", "H", "H", "H", "H", "H", "H", "H", "H", "H", "H", "H", "C", "C", "C", "C", "C", "C", "C", "C", "C", "C", "C", "C", "C", "C", "C", "C", "C", "C", "C", "C", "C", "C", "C", "C", "C", "C", "C", "C", "C", "C", "C", "C", "C", "C", "C", "C", "C", "C", "C", "C", "C", "C", "C", "C", "C", "C", "C", "C", "C", "C", "C", "C", "C", "C", "C", "C", "C", "C", "C", "C", "C", "C", "C", "C", "C", "C", "C", "C", "C", "C", "C", "C", "C", "C", "C", "C", "C", "C", "C", "C", "C", "C", "C", "C", "C", "C", "C", "C", "C", "C", "C", "C", "C", "C", "C", "C", "C", "C", "C", "C", "C", "C", "C", "C", "C", "C", "C", "C", "C", "C", "C", "C", "C", "C", "C", "C", "C", "C", "C", "C", "C", "C", "C", "C", "C", "C", "C", "C", "C", "C", "C", "C", "C", "C", "C", "C", "C", "C", "C", "C", "C", "C", "C", "C", "C", "C", "C", "C", "C", "C", "C", "C", "C", "C", "C", "C", "H", "H", "H", "H", "H", "H", "H", "H", "H", "H", "H", "H", "Ge", "Ge", "Ge", "Ni", "Ni", "Ni", "Ni", "Ni", "Ni", "Ge", "Ge", "Ge", "Ge", "Ge", "Ge", "Ni", "Ni", "Ni", "Ni", "Ni", "Ni", "Ge", "Ge", "Ge", "Ge", "Ge", "Ge", "Ni", "Ni", "Ni", "Ni", "Ni", "Ni", "Ge", "Ge", "Ge", "Ge", "Ge", "Ge", "Ni", "Ni", "Ni", "Ni", "Ni", "Ni", "Ge", "Ge", "Ge", "Ge", "Ge", "Ge", "Ni", "Ni", "Ni", "Ni", "Ni", "Ni"], "cartesian_positions_angstrom": [[0.532, 7.047, -13.351], [-2.828, 8.23, -13.346], [-1.149, 2.3, -13.34], [1.505, 4.497, -12.192], [-1.832, 5.658, -12.177], [-0.179, 10.423, -12.16], [1.035, 8.478, -11.569], [2.68, 2.543, -11.557], [-0.626, 3.711, -11.544], [-3.134, 7.311, -11.15], [0.212, 6.145, -11.15], [3.537, 4.954, -11.141], [-1.01, 8.05, -10.54], [2.349, 6.862, -10.523], [0.647, 2.041, -10.517], [2.516, 3.249, -7.814], [-1.252, 4.767, -7.817], [0.006, 10.372, -7.815], [1.26, 8.333, -7.816], [1.262, 1.202, -7.804], [0.003, 6.807, -7.81], [1.265, 4.768, -7.813], [3.777, 4.77, -7.809], [-1.261, 8.319, -7.801], [2.523, 6.814, -7.806], [-2.513, 6.808, -7.811], [0.001, 3.255, -7.802], [2.517, 2.653, -6.896], [-1.258, 5.357, -6.896], [-3.774, 5.361, -6.894], [1.262, 5.359, -6.893], [0.002, 9.776, -6.897], [1.259, 1.801, -6.889], [-1.254, 1.798, -6.888], [-2.514, 6.213, -6.894], [0.0, 6.212, -6.893], [-1.258, 8.923, -6.888], [0.002, 2.654, -6.888], [2.522, 6.214, -6.89], [2.519, 3.563, -5.666], [3.778, 4.444, -5.66], [1.26, 8.009, -5.664], [0.005, 0.004, -5.664], [-1.256, 8.007, -5.663], [1.263, 4.448, -5.663], [-2.515, 3.568, -5.662], [0.003, 7.124, -5.664], [-3.771, 8.008, -5.662], [0.004, 3.567, -5.661], [-1.255, 4.449, -5.663], [-2.513, 7.124, -5.665], [0.006, 9.792, -4.404], [-3.773, 5.339, -4.404], [3.777, 5.343, -4.404], [-1.253, 8.902, -4.404], [0.002, 2.67, -4.403], [2.518, 6.233, -4.404], [1.259, 5.343, -4.403], [1.263, 1.782, -4.403], [2.523, 2.67, -4.406], [0.001, 6.233, -4.405], [-1.257, 5.342, -4.404], [-2.516, 6.232, -4.406], [-2.518, 7.121, -3.147], [1.259, 8.011, -3.147], [2.518, 3.561, -3.147], [-3.777, 8.011, -3.147], [0.0, 3.561, -3.147], [3.777, 4.451, -3.147], [0.0, 7.121, -3.147], [-1.259, 4.451, -3.147], [0.0, 0.0, -3.147], [-1.259, 8.011, -3.147], [-2.518, 3.561, -3.147], [1.259, 4.451, -3.147], [-1.259, 8.902, -1.888], [-2.518, 6.231, -1.888], [3.777, 5.341, -1.888], [2.518, 2.67, -1.888], [1.259, 5.341, -1.888], [0.0, 2.67, -1.888], [-3.777, 5.341, -1.888], [0.0, 6.231, -1.888], [1.259, 1.78, -1.888], [0.0, 9.792, -1.888], [-1.259, 5.341, -1.888], [2.518, 6.231, -1.888], [0.0, 0.0, -0.629], [-1.259, 8.011, -0.629], [0.0, 3.561, -0.629], [3.777, 4.451, -0.629], [-2.518, 3.561, -0.629], [1.259, 4.451, -0.629], [-2.518, 7.121, -0.629], [1.259, 8.011, -0.629], [2.518, 3.561, -0.629], [1.259, 0.89, -0.629], [0.0, 7.121, -0.629], [-1.259, 4.451, -0.629], [1.259, 1.78, 0.629], [0.0, 9.792, 0.629], [1.259, 5.341, 0.629], [0.0, 2.67, 0.629], [-1.259, 5.341, 0.629], [2.518, 6.231, 0.629], [-1.259, 8.902, 0.629], [-2.518, 6.231, 0.629], [-1.259, 1.78, 0.629], [2.518, 2.67, 0.629], [-3.777, 5.341, 0.629], [0.0, 6.231, 0.629], [2.518, 3.561, 1.888], [1.259, 0.89, 1.888], [-2.518, 3.561, 1.888], [1.259, 4.451, 1.888], [0.0, 7.121, 1.888], [-1.259, 4.451, 1.888], [0.0, 0.0, 1.888], [-1.259, 8.011, 1.888], [0.0, 3.561, 1.888], [3.777, 4.451, 1.888], [-2.518, 7.121, 1.888], [1.259, 8.011, 1.888], [-1.259, 1.78, 3.147], [2.518, 2.67, 3.147], [-1.259, 5.341, 3.147], [2.518, 6.231, 3.147], [-3.777, 5.341, 3.147], [0.0, 6.231, 3.147], [1.259, 1.78, 3.147], [0.0, 9.792, 3.147], [1.259, 5.341, 3.147], [0.0, 2.67, 3.147], [-1.259, 8.902, 3.147], [-2.518, 6.231, 3.147], [2.518, 3.561, 4.405], [0.003, 7.121, 4.406], [-2.515, 7.121, 4.406], [3.777, 4.451, 4.405], [-2.517, 3.56, 4.406], [-1.259, 4.451, 4.404], [0.0, 3.562, 4.405], [1.26, 4.451, 4.405], [0.001, 0.002, 4.404], [1.261, 8.011, 4.404], [-3.774, 8.011, 4.406], [-1.256, 8.011, 4.404], [1.261, 5.339, 5.664], [0.004, 6.233, 5.666], [2.52, 2.672, 5.666], [-3.772, 5.339, 5.664], [-2.515, 6.234, 5.667], [-1.255, 5.341, 5.663], [2.519, 6.231, 5.666], [3.778, 5.339, 5.666], [0.0, 2.673, 5.666], [0.003, 9.791, 5.662], [1.26, 1.783, 5.662], [-1.257, 8.901, 5.664], [1.263, 4.446, 6.924], [0.004, 7.127, 6.927], [2.522, 7.124, 6.926], [-1.258, 4.45, 6.924], [1.264, 8.008, 6.924], [0.001, 3.568, 6.924], [2.523, 3.563, 6.928], [0.004, 0.002, 6.923], [-3.777, 8.013, 6.924], [-1.254, 8.01, 6.926], [-2.516, 7.132, 6.924], [3.782, 4.446, 6.926], [1.261, 5.36, 8.15], [0.004, 6.213, 8.153], [2.521, 6.211, 8.152], [-1.255, 5.362, 8.152], [-2.511, 6.215, 8.147], [0.008, 9.768, 8.146], [-3.767, 5.359, 8.151], [-0.001, 2.656, 8.152], [-1.254, 8.923, 8.155], [2.521, 2.651, 8.156], [-1.256, 1.798, 8.153], [1.258, 1.804, 8.155], [1.262, 4.763, 9.066], [0.003, 6.805, 9.072], [-0.0, 3.254, 9.068], [-1.252, 4.767, 9.069], [2.522, 6.805, 9.07], [-2.511, 6.81, 9.065], [1.266, 8.321, 9.066], [0.011, 10.361, 9.065], [-1.253, 8.326, 9.071], [2.52, 3.247, 9.073], [3.78, 4.764, 9.072], [1.258, 1.21, 9.074], [-2.793, 5.873, 11.698], [0.456, 4.378, 11.791], [3.851, 3.231, 11.837], [-0.637, 6.347, 12.375], [2.601, 5.156, 12.406], [-4.126, 7.608, 12.422], [-1.669, 4.093, 12.745], [0.265, 8.757, 12.77], [1.804, 2.818, 12.853], [-1.964, 8.015, 13.375], [-0.405, 2.158, 13.42], [1.335, 6.785, 13.502], [-1.042, 5.438, 14.57], [-4.392, 6.642, 14.586], [2.312, 4.266, 14.614], [0.16, 3.49, 15.293], [-1.526, 9.427, 15.255], [-3.198, 4.691, 15.277], [-0.676, 1.14, 15.738], [-2.339, 7.074, 15.72], [0.988, 5.883, 15.763], [-1.875, 3.098, 16.502], [1.49, 1.896, 16.494], [-0.194, 7.856, 16.495], [0.487, 4.436, 17.54], [3.849, 3.259, 17.518], [-2.862, 5.641, 17.517], [-0.698, 6.408, 18.27], [2.649, 5.219, 18.278], [-4.063, 7.594, 18.28], [-1.549, 4.036, 18.752], [1.822, 2.842, 18.744], [0.139, 8.785, 18.741], [-0.35, 2.07, 19.492], [-2.024, 7.999, 19.492], [1.326, 6.816, 19.494], [-1.034, 5.476, 20.526], [2.32, 4.285, 20.527], [-4.392, 6.659, 20.528], [0.155, 3.508, 21.276], [-1.523, 9.444, 21.272], [-3.197, 4.694, 21.271], [-0.68, 1.136, 21.743], [-2.359, 7.071, 21.743], [0.996, 5.883, 21.745], [-1.877, 3.097, 22.496], [1.481, 1.914, 22.496], [-0.195, 7.849, 22.49], [0.486, 4.442, 23.524], [3.841, 3.26, 23.523], [-2.87, 5.63, 23.52], [-0.708, 6.405, 24.268], [2.643, 5.217, 24.277], [-4.066, 7.591, 24.272], [-1.544, 4.047, 24.748], [1.815, 2.864, 24.754], [0.136, 8.797, 24.744]]}, "structure_relaxed_in_r2scan": {"lattice_angstrom": [[5.035, 3.561, 0.0], [-5.035, 7.121, 0.0], [-2.559, 0.973, 38.73]], "species": ["Ge", "Ge", "Ge", "Ge", "Ge", "Ge", "Ni", "Ni", "Ni", "Ni", "Ni", "Ni", "Ge", "Ge", "Ge", "H", "H", "H", "H", "H", "H", "H", "H", "H", "H", "H", "H", "C", "C", "C", "C", "C", "C", "C", "C", "C", "C", "C", "C", "C", "C", "C", "C", "C", "C", "C", "C", "C", "C", "C", "C", "C", "C", "C", "C", "C", "C", "C", "C", "C", "C", "C", "C", "C", "C", "C", "C", "C", "C", "C", "C", "C", "C", "C", "C", "C", "C", "C", "C", "C", "C", "C", "C", "C", "C", "C", "C", "C", "C", "C", "C", "C", "C", "C", "C", "C", "C", "C", "C", "C", "C", "C", "C", "C", "C", "C", "C", "C", "C", "C", "C", "C", "C", "C", "C", "C", "C", "C", "C", "C", "C", "C", "C", "C", "C", "C", "C", "C", "C", "C", "C", "C", "C", "C", "C", "C", "C", "C", "C", "C", "C", "C", "C", "C", "C", "C", "C", "C", "C", "C", "C", "C", "C", "C", "C", "C", "C", "C", "C", "C", "C", "C", "C", "C", "C", "C", "C", "C", "C", "C", "C", "C", "C", "C", "C", "C", "C", "C", "C", "C", "C", "C", "C", "H", "H", "H", "H", "H", "H", "H", "H", "H", "H", "H", "H", "Ge", "Ge", "Ge", "Ni", "Ni", "Ni", "Ni", "Ni", "Ni", "Ge", "Ge", "Ge", "Ge", "Ge", "Ge", "Ni", "Ni", "Ni", "Ni", "Ni", "Ni", "Ge", "Ge", "Ge", "Ge", "Ge", "Ge", "Ni", "Ni", "Ni", "Ni", "Ni", "Ni", "Ge", "Ge", "Ge", "Ge", "Ge", "Ge", "Ni", "Ni", "Ni", "Ni", "Ni", "Ni", "Ge", "Ge", "Ge", "Ge", "Ge", "Ge", "Ni", "Ni", "Ni", "Ni", "Ni", "Ni"], "cartesian_positions_angstrom": [[0.504, 6.988, -13.402], [-2.854, 8.178, -13.394], [-1.173, 2.244, -13.392], [1.521, 4.518, -12.242], [-1.822, 5.684, -12.209], [-0.174, 10.447, -12.197], [1.016, 8.466, -11.71], [2.671, 2.526, -11.684], [-0.635, 3.7, -11.689], [-3.14, 7.304, -11.21], [0.226, 6.129, -11.207], [3.539, 4.948, -11.199], [-0.985, 8.078, -10.551], [2.381, 6.926, -10.54], [0.674, 2.1, -10.532], [2.517, 3.24, -7.816], [-1.257, 4.765, -7.819], [-0.006, 10.366, -7.815], [1.26, 8.333, -7.817], [1.254, 1.203, -7.809], [0.007, 6.801, -7.817], [1.267, 4.765, -7.814], [3.776, 4.77, -7.817], [-1.258, 8.325, -7.809], [2.52, 6.808, -7.81], [-2.511, 6.802, -7.818], [0.002, 3.245, -7.814], [2.518, 2.651, -6.897], [-1.257, 5.357, -6.901], [-3.776, 5.361, -6.897], [1.261, 5.358, -6.898], [-0.002, 9.774, -6.898], [1.258, 1.798, -6.892], [-1.26, 1.799, -6.897], [-2.515, 6.212, -6.898], [0.002, 6.211, -6.898], [-1.259, 8.92, -6.892], [-0.0, 2.652, -6.897], [2.518, 6.212, -6.892], [2.518, 3.563, -5.667], [3.777, 4.446, -5.667], [1.259, 8.009, -5.667], [0.001, 0.003, -5.664], [-1.26, 8.007, -5.663], [1.259, 4.446, -5.664], [-2.516, 3.564, -5.664], [0.0, 7.123, -5.668], [-3.777, 8.008, -5.663], [-0.001, 3.565, -5.667], [-1.259, 4.448, -5.667], [-2.519, 7.124, -5.667], [-0.001, 9.791, -4.404], [-3.776, 5.342, -4.406], [3.776, 5.34, -4.405], [-1.26, 8.902, -4.403], [-0.002, 2.672, -4.406], [2.517, 6.23, -4.403], [1.259, 5.342, -4.404], [1.256, 1.781, -4.403], [2.516, 2.67, -4.405], [-0.002, 6.231, -4.406], [-1.26, 5.34, -4.406], [-2.518, 6.232, -4.405], [-2.518, 7.121, -3.147], [1.259, 8.011, -3.147], [2.518, 3.561, -3.147], [-3.777, 8.011, -3.147], [0.0, 3.561, -3.147], [3.777, 4.451, -3.147], [0.0, 7.121, -3.147], [-1.259, 4.451, -3.147], [0.0, 0.0, -3.147], [-1.259, 8.011, -3.147], [-2.518, 3.561, -3.147], [1.259, 4.451, -3.147], [-1.259, 8.902, -1.888], [-2.518, 6.231, -1.888], [3.777, 5.341, -1.888], [2.518, 2.67, -1.888], [1.259, 5.341, -1.888], [0.0, 2.67, -1.888], [-3.777, 5.341, -1.888], [0.0, 6.231, -1.888], [1.259, 1.78, -1.888], [0.0, 9.792, -1.888], [-1.259, 5.341, -1.888], [2.518, 6.231, -1.888], [0.0, 0.0, -0.629], [-1.259, 8.011, -0.629], [0.0, 3.561, -0.629], [3.777, 4.451, -0.629], [-2.518, 3.561, -0.629], [1.259, 4.451, -0.629], [-2.518, 7.121, -0.629], [1.259, 8.011, -0.629], [2.518, 3.561, -0.629], [1.259, 0.89, -0.629], [0.0, 7.121, -0.629], [-1.259, 4.451, -0.629], [1.259, 1.78, 0.629], [0.0, 9.792, 0.629], [1.259, 5.341, 0.629], [0.0, 2.67, 0.629], [-1.259, 5.341, 0.629], [2.518, 6.231, 0.629], [-1.259, 8.902, 0.629], [-2.518, 6.231, 0.629], [-1.259, 1.78, 0.629], [2.518, 2.67, 0.629], [-3.777, 5.341, 0.629], [0.0, 6.231, 0.629], [2.518, 3.561, 1.888], [1.259, 0.89, 1.888], [-2.518, 3.561, 1.888], [1.259, 4.451, 1.888], [0.0, 7.121, 1.888], [-1.259, 4.451, 1.888], [0.0, 0.0, 1.888], [-1.259, 8.011, 1.888], [0.0, 3.561, 1.888], [3.777, 4.451, 1.888], [-2.518, 7.121, 1.888], [1.259, 8.011, 1.888], [-1.259, 1.78, 3.147], [2.518, 2.67, 3.147], [-1.259, 5.341, 3.147], [2.518, 6.231, 3.147], [-3.777, 5.341, 3.147], [0.0, 6.231, 3.147], [1.259, 1.78, 3.147], [0.0, 9.792, 3.147], [1.259, 5.341, 3.147], [0.0, 2.67, 3.147], [-1.259, 8.902, 3.147], [-2.518, 6.231, 3.147], [2.519, 3.56, 4.406], [0.0, 7.122, 4.405], [-2.517, 7.121, 4.406], [3.776, 4.45, 4.406], [-2.518, 3.562, 4.405], [-1.259, 4.45, 4.406], [-0.0, 3.559, 4.407], [1.258, 4.448, 4.404], [0.0, -0.0, 4.406], [1.259, 8.012, 4.407], [-3.777, 8.011, 4.406], [-1.259, 8.012, 4.407], [1.258, 5.337, 5.663], [0.002, 6.232, 5.664], [2.517, 2.673, 5.667], [-3.775, 5.339, 5.667], [-2.517, 6.23, 5.663], [-1.257, 5.341, 5.663], [2.515, 6.231, 5.663], [3.775, 5.339, 5.666], [-0.002, 2.67, 5.666], [0.002, 9.791, 5.664], [1.259, 1.78, 5.665], [-1.26, 8.903, 5.666], [1.258, 4.447, 6.928], [-0.001, 7.125, 6.927], [2.521, 7.121, 6.928], [-1.258, 4.448, 6.927], [1.261, 8.005, 6.929], [-0.0, 3.561, 6.93], [2.518, 3.564, 6.931], [-0.0, 0.002, 6.927], [-3.777, 8.009, 6.928], [-1.26, 8.01, 6.929], [-2.518, 7.124, 6.923], [3.777, 4.447, 6.929], [1.262, 5.355, 8.161], [0.006, 6.211, 8.16], [2.514, 6.216, 8.165], [-1.255, 5.36, 8.157], [-2.516, 6.208, 8.147], [0.001, 9.772, 8.158], [-3.776, 5.36, 8.156], [-0.003, 2.651, 8.163], [-1.261, 8.922, 8.16], [2.515, 2.653, 8.163], [-1.264, 1.8, 8.16], [1.258, 1.799, 8.16], [1.264, 4.763, 9.08], [0.011, 6.8, 9.081], [-0.005, 3.243, 9.081], [-1.258, 4.77, 9.076], [2.515, 6.805, 9.085], [-2.517, 6.802, 9.063], [1.262, 8.329, 9.075], [0.003, 10.362, 9.077], [-1.261, 8.333, 9.08], [2.514, 3.246, 9.081], [3.773, 4.772, 9.079], [1.256, 1.213, 9.082], [-2.773, 5.924, 11.678], [0.398, 4.294, 11.836], [3.839, 3.173, 11.905], [-0.598, 6.348, 12.426], [2.574, 5.168, 12.472], [-4.136, 7.638, 12.496], [-1.75, 4.136, 12.834], [0.367, 8.747, 12.858], [1.813, 2.83, 13.018], [-1.938, 8.008, 13.379], [-0.438, 2.175, 13.443], [1.318, 6.73, 13.617], [-1.033, 5.465, 14.616], [-4.357, 6.68, 14.627], [2.35, 4.324, 14.688], [0.183, 3.482, 15.308], [-1.509, 9.423, 15.257], [-3.194, 4.699, 15.315], [-0.658, 1.119, 15.86], [-2.34, 7.056, 15.857], [0.976, 5.877, 15.9], [-1.844, 3.139, 16.529], [1.526, 1.942, 16.516], [-0.179, 7.906, 16.527], [0.463, 4.376, 17.589], [3.832, 3.212, 17.569], [-2.876, 5.584, 17.577], [-0.691, 6.411, 18.227], [2.642, 5.226, 18.242], [-4.057, 7.598, 18.232], [-1.544, 4.035, 18.841], [1.823, 2.846, 18.823], [0.14, 8.788, 18.831], [-0.37, 2.012, 19.464], [-2.044, 7.946, 19.466], [1.306, 6.763, 19.475], [-1.013, 5.53, 20.531], [2.343, 4.338, 20.533], [-4.369, 6.715, 20.532], [0.157, 3.503, 21.164], [-1.52, 9.44, 21.168], [-3.199, 4.694, 21.167], [-0.679, 1.128, 21.765], [-2.359, 7.065, 21.767], [0.994, 5.876, 21.769], [-1.856, 3.15, 22.416], [1.504, 1.968, 22.42], [-0.174, 7.905, 22.42], [0.46, 4.387, 23.47], [3.818, 3.209, 23.474], [-2.899, 5.582, 23.472], [-0.704, 6.41, 24.107], [2.645, 5.227, 24.113], [-4.067, 7.602, 24.112], [-1.556, 4.041, 24.706], [1.804, 2.862, 24.716], [0.123, 8.796, 24.715]]}}, {"contact_face": "(101)", "contact_strains_percent": [3.2, -4.0], "area_angstrom2": 53.8, "formula": "C156H24Ge26Ni24", "electron_barrier_eV": 4.93, "hole_barrier_eV": 0.37, "interface_energy_J_per_m2": 0.45, "rough_electron_barriers_at_the_semiconductors_upper_and_lower_faces_from_the_field_in_its_middle_eV": [4.84, 5.01], "k_mesh": [4, 4, 1], "largest_force_eV_per_angstrom": 0.181, "relaxation_settled": true, "thickest_mixed_layer_angstrom": 0.0, "contact_atoms": 50, "contact_atoms_over_3.6_angstrom_from_the_semiconductors": 50, "structure_from_the_learned_potential": {"lattice_angstrom": [[0.0, 7.121, 0.0], [-7.553, 0.0, 0.0], [3.653, -3.106, 33.667]], "species": ["Ge", "Ni", "Ni", "Ge", "Ni", "Ni", "Ni", "Ni", "Ni", "Ni", "Ge", "Ge", "Ge", "Ge", "Ge", "H", "H", "H", "H", "H", "H", "H", "H", "H", "H", "H", "H", "C", "C", "C", "C", "C", "C", "C", "C", "C", "C", "C", "C", "C", "C", "C", "C", "C", "C", "C", "C", "C", "C", "C", "C", "C", "C", "C", "C", "C", "C", "C", "C", "C", "C", "C", "C", "C", "C", "C", "C", "C", "C", "C", "C", "C", "C", "C", "C", "C", "C", "C", "C", "C", "C", "C", "C", "C", "C", "C", "C", "C", "C", "C", "C", "C", "C", "C", "C", "C", "C", "C", "C", "C", "C", "C", "C", "C", "C", "C", "C", "C", "C", "C", "C", "C", "C", "C", "C", "C", "C", "C", "C", "C", "C", "C", "C", "C", "C", "C", "C", "C", "C", "C", "C", "C", "C", "C", "C", "C", "C", "C", "C", "C", "C", "C", "C", "C", "C", "C", "C", "C", "C", "C", "C", "C", "C", "C", "C", "C", "C", "C", "C", "C", "C", "C", "C", "C", "C", "C", "C", "C", "C", "C", "C", "C", "C", "C", "C", "C", "C", "C", "C", "C", "C", "C", "C", "H", "H", "H", "H", "H", "H", "H", "H", "H", "H", "H", "H", "Ge", "Ge", "Ge", "Ge", "Ge", "Ni", "Ni", "Ni", "Ni", "Ni", "Ni", "Ge", "Ni", "Ni", "Ge", "Ge", "Ge", "Ge", "Ge", "Ge", "Ge", "Ni", "Ni", "Ni", "Ni", "Ni", "Ni", "Ni", "Ni", "Ge", "Ge", "Ge", "Ge", "Ge", "Ge"], "cartesian_positions_angstrom": [[-6.782, 4.637, -13.18], [-0.773, 6.426, -13.135], [-0.774, 2.856, -13.134], [-6.772, 1.081, -13.1], [-4.454, 1.089, -13.008], [-4.462, 4.638, -13.006], [-6.074, 6.348, -11.735], [-6.072, 2.935, -11.724], [-2.225, 1.083, -11.583], [-2.152, 4.647, -11.561], [-3.741, 2.904, -11.454], [-3.745, 6.385, -11.462], [-0.73, 2.806, -10.77], [-0.729, 6.488, -10.771], [-5.555, 1.079, -10.405], [-2.517, 3.245, -7.808], [-1.254, 1.207, -7.813], [-1.247, 4.776, -7.818], [0.001, 6.806, -7.807], [-5.044, 3.247, -7.809], [-2.51, 6.806, -7.813], [-5.037, 6.814, -7.806], [-6.304, 4.77, -7.812], [-3.772, 4.767, -7.813], [-7.552, 3.246, -7.805], [-3.782, 1.206, -7.811], [-6.297, 1.205, -7.798], [-2.52, 2.652, -6.891], [-1.257, 5.361, -6.895], [-2.517, 6.214, -6.895], [-1.258, 1.8, -6.895], [-6.298, 5.361, -6.893], [-5.037, 2.654, -6.891], [-7.554, 6.215, -6.888], [-5.039, 6.216, -6.892], [-3.778, 5.361, -6.895], [-6.297, 1.801, -6.883], [-3.779, 1.798, -6.893], [-7.553, 2.655, -6.886], [-6.296, 4.448, -5.665], [-1.26, 0.889, -5.666], [-2.519, 0.004, -5.665], [-2.518, 3.564, -5.663], [-3.777, 4.448, -5.666], [-7.555, 0.004, -5.662], [-5.037, 0.006, -5.662], [-5.037, 3.565, -5.664], [-7.554, 3.565, -5.661], [-1.259, 4.448, -5.666], [-3.777, 0.889, -5.665], [-6.297, 0.889, -5.66], [-6.294, 5.34, -4.406], [-1.261, 1.78, -4.405], [-3.778, 5.34, -4.406], [-7.554, 6.231, -4.406], [-5.036, 6.233, -4.406], [-2.521, 2.67, -4.405], [-2.518, 6.232, -4.406], [-0.002, 2.67, -4.404], [-5.037, 2.672, -4.406], [-1.26, 5.34, -4.407], [-3.78, 1.78, -4.406], [-6.295, 1.781, -4.403], [0.0, 0.0, -3.147], [-1.259, 4.451, -3.147], [0.0, 3.561, -3.147], [-1.259, 0.89, -3.147], [-5.036, 0.0, -3.147], [-6.294, 4.451, -3.147], [-5.036, 3.561, -3.147], [-6.294, 0.89, -3.147], [-2.518, 0.0, -3.147], [-3.777, 4.451, -3.147], [-2.518, 3.561, -3.147], [-3.777, 0.89, -3.147], [-6.294, 1.78, -1.888], [0.0, 6.231, -1.888], [-6.294, 5.341, -1.888], [0.0, 2.67, -1.888], [-3.777, 1.78, -1.888], [-5.036, 6.231, -1.888], [-3.777, 5.341, -1.888], [-5.036, 2.67, -1.888], [-1.259, 1.78, -1.888], [-2.518, 6.231, -1.888], [-1.259, 5.341, -1.888], [-2.518, 2.67, -1.888], [-5.036, 3.561, -0.629], [-6.294, 0.89, -0.629], [-5.036, 0.0, -0.629], [-6.294, 4.451, -0.629], [-2.518, 3.561, -0.629], [-3.777, 0.89, -0.629], [-2.518, 0.0, -0.629], [-3.777, 4.451, -0.629], [0.0, 3.561, -0.629], [-1.259, 0.89, -0.629], [0.0, 0.0, -0.629], [-1.259, 4.451, -0.629], [-3.777, 5.341, 0.629], [-5.036, 2.67, 0.629], [-3.777, 1.78, 0.629], [-5.036, 6.231, 0.629], [-1.259, 5.341, 0.629], [-2.518, 2.67, 0.629], [-1.259, 1.78, 0.629], [-2.518, 6.231, 0.629], [-6.294, 5.341, 0.629], [-7.553, 2.67, 0.629], [-6.294, 1.78, 0.629], [-7.553, 6.231, 0.629], [-2.518, 0.0, 1.888], [-3.777, 4.451, 1.888], [-2.518, 3.561, 1.888], [-3.777, 0.89, 1.888], [0.0, 0.0, 1.888], [-1.259, 4.451, 1.888], [0.0, 3.561, 1.888], [-1.259, 0.89, 1.888], [-5.036, 0.0, 1.888], [-6.294, 4.451, 1.888], [-5.036, 3.561, 1.888], [-6.294, 0.89, 1.888], [-1.259, 1.78, 3.147], [-2.518, 6.231, 3.147], [-1.259, 5.341, 3.147], [-2.518, 2.67, 3.147], [-6.294, 1.78, 3.147], [-7.553, 6.231, 3.147], [-6.294, 5.341, 3.147], [-7.553, 2.67, 3.147], [-3.777, 1.78, 3.147], [-5.036, 6.231, 3.147], [-3.777, 5.341, 3.147], [-5.036, 2.67, 3.147], [-7.555, 3.562, 4.405], [-1.26, 0.889, 4.406], [-5.038, -0.001, 4.408], [-3.78, 0.89, 4.406], [-2.52, 0.001, 4.406], [-6.296, 0.89, 4.406], [-2.52, 3.561, 4.405], [-5.038, 3.56, 4.406], [-6.296, 4.45, 4.406], [-7.554, -0.0, 4.404], [-3.779, 4.449, 4.404], [-1.261, 4.451, 4.407], [-7.556, 2.673, 5.664], [-1.262, 1.78, 5.664], [-2.52, 6.233, 5.664], [-6.298, 1.779, 5.665], [-7.557, 6.231, 5.661], [-5.037, 6.23, 5.664], [-3.78, 1.78, 5.664], [-5.04, 2.671, 5.664], [-2.52, 2.672, 5.663], [-1.263, 5.34, 5.663], [-6.297, 5.34, 5.663], [-3.778, 5.338, 5.664], [-6.298, 0.889, 6.924], [-2.523, 0.006, 6.921], [-7.557, 0.005, 6.917], [-1.265, 4.447, 6.921], [-3.783, 0.887, 6.923], [-7.558, 3.564, 6.924], [-5.039, 3.563, 6.923], [-5.041, 7.124, 6.922], [-1.262, 0.888, 6.921], [-6.297, 4.446, 6.92], [-3.78, 4.446, 6.924], [-2.522, 3.562, 6.923], [-2.524, 6.213, 8.148], [-6.301, 5.359, 8.147], [-7.557, 6.213, 8.142], [-6.3, 1.798, 8.154], [-7.558, 2.654, 8.156], [-3.782, 1.798, 8.153], [-1.264, 5.361, 8.147], [-1.264, 1.8, 8.15], [-5.041, 2.652, 8.152], [-3.783, 5.358, 8.152], [-2.524, 2.654, 8.154], [-5.042, 6.213, 8.15], [-2.517, 6.804, 9.066], [-0.001, 6.816, 9.054], [-3.79, 4.766, 9.072], [-2.528, 3.255, 9.068], [-6.294, 1.209, 9.074], [-1.261, 1.204, 9.065], [-3.78, 1.195, 9.066], [-7.552, 3.246, 9.075], [-6.309, 4.761, 9.062], [-5.04, 3.246, 9.07], [-5.041, 6.807, 9.068], [-1.263, 4.766, 9.063], [-0.767, 6.884, 11.652], [-5.569, 1.477, 12.019], [-5.56, 5.146, 12.019], [-2.558, 5.056, 12.718], [-2.553, 1.574, 12.726], [-4.141, 3.312, 12.812], [-4.072, 6.879, 12.829], [-0.221, 5.031, 12.969], [-0.221, 1.608, 12.982], [-1.832, 3.323, 14.258], [-1.839, 6.872, 14.262], [-7.075, 6.876, 14.348], [-5.519, 5.103, 14.384], [-5.522, 1.534, 14.385], [-7.066, 3.322, 14.423], [-4.095, 3.321, 15.143], [-4.09, 6.878, 15.144], [-1.976, 1.542, 15.862], [-1.977, 5.091, 15.881], [-6.548, 1.538, 16.636], [-6.55, 5.094, 16.633], [-0.552, 3.315, 16.697], [-0.555, 6.879, 16.667], [-4.251, 1.538, 16.733], [-4.25, 5.101, 16.745], [-5.943, 3.316, 18.182], [-5.944, 6.876, 18.17], [-2.088, 1.539, 18.222], [-2.085, 5.095, 18.254], [-3.647, 3.315, 18.278], [-3.645, 6.88, 18.282], [-0.664, 3.311, 19.059], [-0.662, 6.884, 19.039], [-6.1, 1.533, 19.776], [-6.105, 5.097, 19.77]]}, "structure_relaxed_in_r2scan": {"lattice_angstrom": [[0.0, 7.121, 0.0], [-7.553, 0.0, 0.0], [3.667, -3.104, 33.698]], "species": ["Ge", "Ni", "Ni", "Ge", "Ni", "Ni", "Ni", "Ni", "Ni", "Ni", "Ge", "Ge", "Ge", "Ge", "Ge", "H", "H", "H", "H", "H", "H", "H", "H", "H", "H", "H", "H", "C", "C", "C", "C", "C", "C", "C", "C", "C", "C", "C", "C", "C", "C", "C", "C", "C", "C", "C", "C", "C", "C", "C", "C", "C", "C", "C", "C", "C", "C", "C", "C", "C", "C", "C", "C", "C", "C", "C", "C", "C", "C", "C", "C", "C", "C", "C", "C", "C", "C", "C", "C", "C", "C", "C", "C", "C", "C", "C", "C", "C", "C", "C", "C", "C", "C", "C", "C", "C", "C", "C", "C", "C", "C", "C", "C", "C", "C", "C", "C", "C", "C", "C", "C", "C", "C", "C", "C", "C", "C", "C", "C", "C", "C", "C", "C", "C", "C", "C", "C", "C", "C", "C", "C", "C", "C", "C", "C", "C", "C", "C", "C", "C", "C", "C", "C", "C", "C", "C", "C", "C", "C", "C", "C", "C", "C", "C", "C", "C", "C", "C", "C", "C", "C", "C", "C", "C", "C", "C", "C", "C", "C", "C", "C", "C", "C", "C", "C", "C", "C", "C", "C", "C", "C", "C", "C", "H", "H", "H", "H", "H", "H", "H", "H", "H", "H", "H", "H", "Ge", "Ge", "Ge", "Ge", "Ge", "Ni", "Ni", "Ni", "Ni", "Ni", "Ni", "Ge", "Ni", "Ni", "Ge", "Ge", "Ge", "Ge", "Ge", "Ge", "Ge", "Ni", "Ni", "Ni", "Ni", "Ni", "Ni", "Ni", "Ni", "Ge", "Ge", "Ge", "Ge", "Ge", "Ge"], "cartesian_positions_angstrom": [[-6.801, 4.637, -13.093], [-0.791, 6.419, -13.161], [-0.797, 2.861, -13.16], [-6.792, 1.085, -13.142], [-4.471, 1.083, -13.042], [-4.497, 4.642, -12.996], [-6.07, 6.436, -11.763], [-6.069, 2.847, -11.745], [-2.23, 1.083, -11.622], [-2.148, 4.641, -11.598], [-3.733, 2.901, -11.442], [-3.728, 6.385, -11.451], [-0.739, 2.808, -10.794], [-0.737, 6.476, -10.791], [-5.44, 1.074, -10.368], [-2.518, 3.244, -7.818], [-1.258, 1.21, -7.817], [-1.253, 4.77, -7.814], [0.001, 6.802, -7.81], [-5.046, 3.243, -7.818], [-2.516, 6.807, -7.817], [-5.039, 6.806, -7.817], [-6.3, 4.766, -7.819], [-3.776, 4.764, -7.818], [-7.546, 3.242, -7.813], [-3.784, 1.204, -7.814], [-6.299, 1.199, -7.81], [-2.52, 2.65, -6.902], [-1.258, 5.36, -6.897], [-2.519, 6.212, -6.902], [-1.258, 1.801, -6.899], [-6.295, 5.357, -6.902], [-5.039, 2.65, -6.902], [-7.551, 6.208, -6.894], [-5.037, 6.212, -6.901], [-3.778, 5.358, -6.902], [-6.296, 1.798, -6.895], [-3.78, 1.798, -6.899], [-7.552, 2.649, -6.897], [-6.297, 4.445, -5.67], [-1.258, 0.888, -5.668], [-2.516, 0.002, -5.67], [-2.516, 3.564, -5.67], [-3.775, 4.445, -5.67], [-7.555, 0.001, -5.666], [-5.036, 0.004, -5.67], [-5.036, 3.564, -5.67], [-7.555, 3.563, -5.666], [-1.259, 4.447, -5.668], [-3.775, 0.885, -5.669], [-6.298, 0.885, -5.666], [-6.292, 5.34, -4.407], [-1.259, 1.781, -4.406], [-3.777, 5.339, -4.406], [-7.551, 6.229, -4.404], [-5.035, 6.233, -4.406], [-2.519, 2.672, -4.406], [-2.518, 6.231, -4.406], [0.002, 2.669, -4.404], [-5.036, 2.673, -4.406], [-1.258, 5.341, -4.406], [-3.778, 1.779, -4.405], [-6.292, 1.78, -4.405], [0.0, 0.0, -3.147], [-1.259, 4.451, -3.147], [0.0, 3.561, -3.147], [-1.259, 0.89, -3.147], [-5.036, 0.0, -3.147], [-6.294, 4.451, -3.147], [-5.036, 3.561, -3.147], [-6.294, 0.89, -3.147], [-2.518, 0.0, -3.147], [-3.777, 4.451, -3.147], [-2.518, 3.561, -3.147], [-3.777, 0.89, -3.147], [-6.294, 1.78, -1.888], [0.0, 6.231, -1.888], [-6.294, 5.341, -1.888], [0.0, 2.67, -1.888], [-3.777, 1.78, -1.888], [-5.036, 6.231, -1.888], [-3.777, 5.341, -1.888], [-5.036, 2.67, -1.888], [-1.259, 1.78, -1.888], [-2.518, 6.231, -1.888], [-1.259, 5.341, -1.888], [-2.518, 2.67, -1.888], [-5.036, 3.561, -0.629], [-6.294, 0.89, -0.629], [-5.036, 0.0, -0.629], [-6.294, 4.451, -0.629], [-2.518, 3.561, -0.629], [-3.777, 0.89, -0.629], [-2.518, 0.0, -0.629], [-3.777, 4.451, -0.629], [0.0, 3.561, -0.629], [-1.259, 0.89, -0.629], [0.0, 0.0, -0.629], [-1.259, 4.451, -0.629], [-3.777, 5.341, 0.629], [-5.036, 2.67, 0.629], [-3.777, 1.78, 0.629], [-5.036, 6.231, 0.629], [-1.259, 5.341, 0.629], [-2.518, 2.67, 0.629], [-1.259, 1.78, 0.629], [-2.518, 6.231, 0.629], [-6.294, 5.341, 0.629], [-7.553, 2.67, 0.629], [-6.294, 1.78, 0.629], [-7.553, 6.231, 0.629], [-2.518, 0.0, 1.888], [-3.777, 4.451, 1.888], [-2.518, 3.561, 1.888], [-3.777, 0.89, 1.888], [0.0, 0.0, 1.888], [-1.259, 4.451, 1.888], [0.0, 3.561, 1.888], [-1.259, 0.89, 1.888], [-5.036, 0.0, 1.888], [-6.294, 4.451, 1.888], [-5.036, 3.561, 1.888], [-6.294, 0.89, 1.888], [-1.259, 1.78, 3.147], [-2.518, 6.231, 3.147], [-1.259, 5.341, 3.147], [-2.518, 2.67, 3.147], [-6.294, 1.78, 3.147], [-7.553, 6.231, 3.147], [-6.294, 5.341, 3.147], [-7.553, 2.67, 3.147], [-3.777, 1.78, 3.147], [-5.036, 6.231, 3.147], [-3.777, 5.341, 3.147], [-5.036, 2.67, 3.147], [-7.553, 3.56, 4.407], [-1.259, 0.892, 4.407], [-5.036, -0.003, 4.407], [-3.777, 0.89, 4.406], [-2.518, -0.001, 4.406], [-6.294, 0.89, 4.406], [-2.518, 3.56, 4.406], [-5.036, 3.558, 4.406], [-6.294, 4.452, 4.407], [-7.554, -0.002, 4.406], [-3.778, 4.451, 4.406], [-1.258, 4.451, 4.406], [-7.554, 2.671, 5.666], [-1.259, 1.78, 5.666], [-2.518, 6.231, 5.664], [-6.296, 1.78, 5.664], [-7.554, 6.231, 5.664], [-5.036, 6.23, 5.665], [-3.776, 1.78, 5.665], [-5.036, 2.67, 5.665], [-2.517, 2.671, 5.665], [-1.259, 5.339, 5.665], [-6.295, 5.34, 5.666], [-3.776, 5.34, 5.664], [-6.293, 0.884, 6.926], [-2.518, 0.002, 6.928], [-7.553, 0.004, 6.926], [-1.26, 4.446, 6.928], [-3.777, 0.885, 6.927], [-7.553, 3.566, 6.928], [-5.034, 3.564, 6.927], [-5.035, 7.122, 6.927], [-1.26, 0.886, 6.926], [-6.294, 4.445, 6.927], [-3.777, 4.446, 6.928], [-2.519, 3.564, 6.928], [-2.516, 6.213, 8.16], [-6.297, 5.357, 8.158], [-7.554, 6.212, 8.154], [-6.296, 1.798, 8.156], [-7.553, 2.653, 8.161], [-3.777, 1.799, 8.156], [-1.258, 5.358, 8.159], [-1.258, 1.799, 8.155], [-5.037, 2.65, 8.157], [-3.776, 5.357, 8.161], [-2.517, 2.65, 8.158], [-5.038, 6.209, 8.157], [-2.52, 6.808, 9.075], [-0.003, 6.81, 9.07], [-3.774, 4.763, 9.076], [-2.515, 3.241, 9.075], [-6.3, 1.204, 9.072], [-1.258, 1.206, 9.072], [-3.78, 1.208, 9.074], [-7.547, 3.246, 9.077], [-6.3, 4.766, 9.076], [-5.037, 3.239, 9.075], [-5.039, 6.802, 9.073], [-1.255, 4.767, 9.076], [-0.862, 6.884, 11.628], [-5.563, 1.482, 12.052], [-5.561, 5.15, 12.057], [-2.567, 5.057, 12.703], [-2.571, 1.574, 12.712], [-4.152, 3.317, 12.86], [-4.07, 6.875, 12.883], [-0.23, 5.112, 13.006], [-0.23, 1.522, 13.023], [-1.802, 3.316, 14.257], [-1.828, 6.876, 14.302], [-7.06, 6.874, 14.403], [-5.502, 5.098, 14.421], [-5.508, 1.539, 14.421], [-7.051, 3.321, 14.353], [-4.054, 3.32, 15.176], [-4.061, 6.878, 15.172], [-1.995, 1.55, 15.87], [-1.991, 5.083, 15.872], [-6.548, 1.543, 16.638], [-6.549, 5.092, 16.635], [-0.546, 3.315, 16.729], [-0.551, 6.88, 16.712], [-4.259, 1.534, 16.772], [-4.255, 5.103, 16.781], [-5.925, 3.321, 18.186], [-5.93, 6.873, 18.177], [-2.085, 1.539, 18.23], [-2.08, 5.095, 18.246], [-3.636, 3.312, 18.321], [-3.636, 6.884, 18.324], [-0.636, 3.304, 19.089], [-0.641, 6.893, 19.086], [-6.13, 1.535, 19.784], [-6.124, 5.098, 19.786]]}}], "notes_on_the_results": {"notes": ["at hole barriers under 0.59 eV the Fermi level is inside r²SCAN's own valence band, whose holes may hold the barrier up", "the search could add or remove atoms at the chemical potentials given, as if from a reservoir, and the interface energy includes what that gained; had the two crystals been their only source, with pure elements left over, the same cells would give 0.55 J/m², or less if those elements reacted in turn"]}, "run_times": ["structure search with the learned potential PET-MAD, 4 runs (168 to 252 atoms): 1,103 to 1,828 s each on 16 vCPUs (AMD EPYC, Intel Xeon).", "r²SCAN relaxation in our DFT code, 4 runs (168 to 252 atoms): 176 to 548 s each on 16 vCPUs (AMD EPYC).", "r²SCAN single point in our DFT code, 4 runs (168 to 252 atoms): 311 to 1,332 s each on 16 vCPUs (AMD EPYC)."]}